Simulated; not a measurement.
{"formula": "C14H12BrNO2", "space_group": "Pc", "property": "band gap", "method": {"name": "HSE06, without phonons or spin–orbit coupling, but for the values that name the coupling", "program": "dft", "known_error": ""}, "notes": ["Coordinates of k are in the reciprocal axes of the conventional cell."], "structure": {"cell": {"a": 12.549, "b": 4.339, "c": 11.818, "beta": 113.32}, "sites": [["C", "2a", 0, 0.018, 0], ["C", "2a", 0.0054, 0.1415, 0.8927], ["C", "2a", 0.1576, 0.3159, 0.5454], ["C", "2a", 0.2423, 0.4708, 0.123], ["C", "2a", 0.2421, 0.3726, 0.237], ["C", "2a", 0.3279, 0.3611, 0.0853], ["C", "2a", 0.3278, 0.1703, 0.31], ["C", "2a", 0.4139, 0.1641, 0.1595], ["C", "2a", 0.4137, 0.0678, 0.2726], ["C", "2a", 0.5903, 0.0967, 0.6954], ["C", "2a", 0.828, 0.3185, 0.9608], ["C", "2a", 0.8323, 0.4421, 0.8545], ["C", "2a", 0.9102, 0.1115, 0.0344], ["C", "2a", 0.9225, 0.3508, 0.8218], ["H", "2a", 0.0751, 0.0794, 0.8649], ["H", "2a", 0.1109, 0.378, 0.7094], ["H", "2a", 0.1625, 0.2663, 0.4571], ["H", "2a", 0.3283, 0.4354, -0.0021], ["H", "2a", 0.3279, 0.0917, 0.3971], ["H", "2a", 0.4789, 0.0896, 0.8318], ["H", "2a", 0.5634, 0.3288, 0.7095], ["H", "2a", 0.6318, -0.0167, 0.785], ["H", "2a", 0.6512, 0.11, 0.651], ["H", "2a", 0.7685, 0.392, 0.2993], ["H", "2a", 0.9055, 0.0172, 0.1171], ["H", "2a", 0.9285, 0.4502, 0.7403], ["O", "2a", 0.1601, 0.4723, 0.2747], ["O", "2a", 0.4947, 0.0783, 0.1152], ["N", "2a", 0.0797, 0.1937, 0.5776], ["Br", "2a", 0.7042, 0.4371, 0.0063]], "relaxed_in": "r²SCAN+rVV10", "starting_structure": "a measured one from the Crystallography Open Database"}, "values": {"band_gap_eV": 2.89, "gap_type": "direct", "valence_top_at": "zone-boundary point k = (0.5, 0.5, 0)", "conduction_bottom_at": "zone-boundary point k = (0.5, 0.5, 0)", "least_direct_gap_eV": 2.89, "band_gap_with_spin_orbit_eV": 2.89}, "ground_state": {"method": "r²SCAN+rVV10", "program": "dft", "energy_above_hull_meV_per_atom": 265, "band_gap_eV": 2.2, "magnetic_order": "none"}, "notes_on_the_results": {"notes": ["Spin–orbit coupling doesn't change the gap in r²SCAN on this structure, and so is taken not to change HSE06's.", "The remaining notes are on the crystal's structure and ground state.", "Its volume ends 7% smaller than in the measured structure from which it began. The calculation leaves out thermal and zero-point expansion."]}, "run_times": {"this_property": ["HSE06 single point with band energies (60 atoms, 18 k-points, bands at 8 k-points): 32 s on 32 vCPUs (AMD EPYC).", "r²SCAN single point, 2 runs (60 atoms): 9 s (18 k-points) and 25 s (72 k-points) on 16 vCPUs (AMD EPYC).", "r²SCAN single point with band energies, 2 runs (60 atoms, 18 k-points): 21 s (bands at 31 k-points) and 44 s (bands at 67 k-points) on 16 vCPUs (AMD EPYC).", "r²SCAN+SOC single point with band energies (60 atoms, 18 k-points, with a search for the band edges over many further k-points): 2.3 min on 16 vCPUs (AMD EPYC).", "Together these used 80 vCPU-minutes.", "Of these, the runs added for a study of the band edges with spin–orbit coupling (methods run: r²SCAN, r²SCAN+SOC) used 63 vCPU-minutes.", "A calculation may also rest on runs that weren't added for it."]}}